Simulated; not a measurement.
{"formula": "CuMn4S8", "space_group": "F-43m", "property": "Bader charges", "method": {"name": "r²SCAN, with Bader's analysis of the density", "program": "our DFT code", "known_error": "In our tests on over 100 crystals, our DFT code's and VASP's mean charges of an element differed by 0.01 e in the median, and by about 0.3 e at most, in perchlorates, where our DFT code's match a calculation with all the electrons."}, "notes": ["Sites are numbered by element in the order of the structure's list, and are given only where an element's atoms differ by 0.05 e or more.", "A Bader charge is not an oxidation state: in a salt it's usually smaller, and in an alloy it also counts how the atoms share the space.", "Our own script averages the atoms' charges, and gives any maximum of the density on a bond between two like atoms of a non-metal or metalloid to those atoms.", "Electrons between the atoms, as in an electride, count as an atom's unless the density has a maximum there.", "The remaining notes are on the crystal's structure and ground state.", "Without a U, r²SCAN can turn an insulating sulfide or selenide with moments into a metal, as r²SCAN did GaV₄S₈ in our tests, though most such metals had no gap in HSE06 either.", "r²SCAN can give a metal moments that are too large, or that the real one lacks, and can choose the wrong order."], "structure": {"cell": {"a": 9.762}, "sites": [["Cu", "4a", 0, 0, 0], ["Mn", "16e", 0.3784, 0.3784, 0.3784], ["S", "16e", 0.1329, 0.1329, 0.1329], ["S", "16e", 0.619, 0.619, 0.619]], "relaxed_in": "r²SCAN", "starting_structure": "a calculated one from the Alexandria database"}, "values": {"mean_charges_e": {"Cu": 0.62, "Mn": 1.35, "S": -0.75}, "charges_of_unlike_sites_e": {"S1": -0.79, "S2": -0.71}, "mean_basin_volumes_Å3": {"Cu": 13.4, "Mn": 9.3, "S": 22.8}}, "ground_state": {"method": "r²SCAN", "program": "our DFT code", "energy_above_hull_meV_per_atom": 6, "magnetic_order": "ferromagnetic"}, "run_times": {"this_property": ["Our DFT code, r²SCAN single point with Bader charges (13 atoms, 8×8×8 k-mesh, spin-polarised): 28 s on 16 vCPUs (AMD EPYC)."]}}